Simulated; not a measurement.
{"title": "A matched pair for the selective deposition of SiGe or Ge: GeH₄, with no inhibitor, on bare Si and on Si₂N₂O", "precursor": "GeH₄ [germane]", "series": ["Selective deposition: each precursor, with no inhibitor, on two surfaces. The first is bare Si(100), with buckled dimers (p(2×2)), and the second is amorphous Si₂N₂O with 1.7 NH₂, 3.4 OH and 3.4 NH per nm²", "Selective deposition: GeH₄ [germane], with no inhibitor, on two surfaces. The first is bare Si(100), with buckled dimers (p(2×2)), and the second is each member in turn"], "method": "Plane-wave PAW DFT, on periodic slabs. Learned potentials quenched any glass and proposed the poses and paths, and r²SCAN+rVV10 refined the lowest, so it gives the structures, bond lengths and charges. The other functionals' energies are single points on those structures, with hybrids only where the slab has a gap. A lower pose or path may exist, and only a few sorts of first reaction were searched.", "known_errors": "Such calculations failed our test of whether they predict a measured selectivity. A kinetic rule, which we fixed beforehand, turned their energies into a call of growth on one surface, on the other, or with no selectivity. It was right for 22 of 50 published cases (44%), where always saying “no selectivity” is right for 25. Of the 25 selective cases it got 6 and had 3 backwards, and it called 9 of the other 25 selective. Where all the functionals agreed it was right for 19 of 38. On 24 further cases it got 11, as does that same guess. This tests the slabs, the energies and that rule together, and says nothing of any one energy's accuracy. The simpler comparisons of rates that are given here weren't tested themselves, and neither they nor the methods' agreement should be read as a forecast of whether or where a film grows. Each surface is one small, ideal patch, which is taken to stay as it is. A rate is that of the most reactive site that was found, however scarce, so a face with few such sites can seem as reactive as one with many. Steps, grain boundaries, dirt, later reactions, the precursor's decomposition in the gas and the growth of nuclei are left out, so a ratio of first steps' rates isn't a film's selectivity. This method's transition states missed our check against measurements: r²SCAN+rVV10 put 18 of 19, mostly of small molecules on silicon and metals, lower against the gas than experiments do, and was off by 0.38 eV on average (76% of their mean size, or 3.7 decades in a rate at 250 °C), and rev-vdW-DF2 by 0.30 eV (59%). A second check judged r²SCAN+rVV10's mean errors by pass marks that we fixed beforehand. Its measurements are mostly of small molecules, and its desorptions mostly of weakly bound ones, near 200 K. The 55 free-energy barriers to desorption from metals were 22% off, mostly too high, which passes, but is no better than guessing one value for all (rev-vdW-DF2 was 30% off, mostly too low, and misses). Without Au and Ag r²SCAN+rVV10's error is 32%, which would miss. The 31 on bare oxides and graphite were 18% off, which passes (rev-vdW-DF2 was 29% off, and misses). The 20 prefactors of desorption were 1.5 decades off, mostly too high, which only just passes, but is no better than guessing one value for all. The 16 free-energy barriers to a first reaction on metals were 26% off, mostly too low, which misses (rev-vdW-DF2 was 26% off, mostly too low, and misses). The 14 free-energy barriers to a layer's decomposition on metals were 51% off, mostly too high, which misses, and is no better than guessing one value for all (rev-vdW-DF2 was 50% off, and misses). The worst was four times too high, in a perfect layer that left its fragments no free site, and 3 more layers gave no value. The 10 chances that a precursor reacts at a collision were 4.2 decades off, too high in 8, which misses, and is no better than guessing one value for all (rev-vdW-DF2 was 4.0 decades off, too high in 8, and misses). About half of those references are our estimates from the dose that saturates a face, whereas the calculation is for its best site. The 12 chances that H₂ or CH₄ reacts at a collision with a metal were 1.6 decades off, too high in 12, which passes (rev-vdW-DF2 was 1.0 decades off, too high in 10, and passes). The 43 full layers' densities were 27% off, which misses. On metals the outcome was right for 42 of 43 molecules that react on heating, and 18 of 27 that leave whole, which misses. Another 5 of its slowest cases hadn't ended. No rate was checked for a precursor of Mo, Ru or Hf, on a native oxide, or for any precursor on a layer. The Si₂N₂O slab isn't in its lowest form. The values here count from the slab as it was prepared, unless they say otherwise.", "definitions": "Energies are electronic ones, in eV, with no zero-point term. A binding energy, a top and a reaction energy count from the surface and the molecule apart, and are negative where they lie lower. A reaction's top is its highest saddle, or what stands in for one, and its products may lie higher still. Its barrier is that top above the whole molecule's bound state, as it's given. No barrier was searched between that state and the gas or a path's start, so the desorption barrier is taken as the binding's size. A reaction's values are those of the site where its path was followed, and its product may lie lower at another. A table of the fastest reaction's rates takes each method's own fastest at each temperature. A star marks what is bound to the surface, and ·H a molecule or ligand that has taken up a hydrogen.", "rates": {"about": "Rates are by transition-state theory, from each named method's energies on r²SCAN+rVV10's structures, with a value for each temperature. The spread is the range of the methods' logarithms. rev-vdW-DF2 and optB88-vdW are close kin, so their agreement shows little. Gases are ideal, with their translation, rigid rotation, symmetry number and spin. Calculated vibrations are r²SCAN+rVV10's harmonic ones, of the whole molecule and of the surface's light atoms that it engages. A small imaginary one counts as real, and any under 50 cm⁻¹ is raised to that. Estimated vibrations come from a rule of ours, which turns a gas's rigid motions into soft vibrations and is fitted to calculated ones, so their prefactors are only typical ones. On 919 calculated states, most of them outside that fit, it misses the free energy's thermal part by 12% on average (about 13-fold in a rate at 280 °C), and by far more with bulky ligands, so it's shifted to match a like calculated state where there is one. Every site is taken to cover 0.2 nm², to match the calculated one, to ignore its neighbours and to trap each molecule that strikes it while it's empty. Desorption follows from that by detailed balance. “At once” marks a constant over kT/h, about 10¹³ s⁻¹, where this theory fails and no spread is given. A reaction's rate is how fast an unreacted site is converted for good, if that were its only reaction. A product can fall back until its by-product leaves, or until a further step uses it up, which is assumed to take a second. Only the time that a site spends unreacted is counted, so a rate can exceed that step's. The rate includes the wait for a molecule, so it can't exceed the collisions, and methods that all reach that limit may still differ on the barrier. Tunnelling, other conformers and a weakly bound molecule's free gliding are left out, so the spread isn't the whole error. These are single steps on an ideal face, and not rates of growth.", "celsius": [400, 500, 600], "pressures_Pa": {"precursor": 10}}, "surfaces": {"bare Si": {"is": "bare Si(100), with buckled dimers (p(2×2))", "note": "The p(2×2) buckling stands in for the real face's closely related c(4×2).", "slab's_band_edges_from_the_vacuum_eV": {"r²SCAN+rVV10": {"highest_filled": -5.35, "lowest_empty": -4.9}, "HSE06-D3(BJ)": {"highest_filled": -5.51, "lowest_empty": -4.7}}}, "Si₂N₂O": {"is": "amorphous Si₂N₂O with 1.7 NH₂, 3.4 OH and 3.4 NH per nm²", "note": "This is one patch of 1.2 nm² of one glass, whose sites differ from each other and from other patches'. Its top has tetrahedra that share an edge, which may be unusually reactive.", "slab's_band_edges_from_the_vacuum_eV": {"r²SCAN+rVV10": {"highest_filled": -5.58, "lowest_empty": -1.13}, "HSE06-D3(BJ)": {"highest_filled": -6.24, "lowest_empty": -1.03}}}}, "precursor_on_the_clean_surfaces": {"bare Si": {"cell": "1.18 nm², 72 atoms before the gas, 2×2 k-points and 510 eV", "doubts": ["Scissions were searched for within a row of dimers. One across the trough between two rows is given only if a pose fell that way, and its top might be lower, as one molecule's was by 0.25 eV."], "whole_molecule": {"held_by": "one of its H, which bridges to the face's Si", "shortest_distances_Å": {"its H to the face's Si": 1.78}, "its_most_stretched_bond": "Ge–H, by 7%", "binding_energy_eV": {"r²SCAN+rVV10": -0.48, "rev-vdW-DF2": -0.42, "optB88-vdW": -0.48, "HSE06-D3(BJ)": -0.6, "spread": "0.18 eV (38%)"}, "vibrations": "calculated", "desorption": {"log10_prefactor_per_second_at_500_C": 14.4, "log10_rate_constant_per_second": {"r²SCAN+rVV10": [11.8, 12.2, 12.4], "rev-vdW-DF2": [12.2, 12.5, 12.7], "optB88-vdW": [11.9, 12.2, 12.4], "HSE06-D3(BJ)": [10.9, 11.4, 11.7], "spread": [1.3, 1.1, 1.0]}}}, "fastest_reaction_by_r²SCAN+rVV10_at_500_C": {"equation": "GeH₄ → GeH₃* + H* (one of its paths)", "sort": "scission of its Ge–H bond", "lengths_at_its_top_Å": {"Ge–H, parting": 1.81, "Ge–Si, forming": 2.97, "H–Si, forming": 1.6}, "barrier_eV": {"r²SCAN+rVV10": 0.35, "rev-vdW-DF2": 0.37, "optB88-vdW": 0.39, "HSE06-D3(BJ)": 0.4, "spread": "0.05 eV (14%)"}, "top_eV": {"r²SCAN+rVV10": -0.13, "rev-vdW-DF2": -0.06, "optB88-vdW": -0.09, "HSE06-D3(BJ)": -0.21, "spread": "0.15 eV (115%)"}, "reaction_energy_eV": {"r²SCAN+rVV10": -2.37, "rev-vdW-DF2": -2.14, "optB88-vdW": -2.23, "HSE06-D3(BJ)": -2.42, "spread": "0.28 eV (12%)"}, "vibrations": "calculated", "log10_prefactor_per_second_at_500_C": 12.4}, "log10_rate_of_the_fastest_reaction_per_site_per_second": {"r²SCAN+rVV10": [2.4, 2.3, 2.0], "rev-vdW-DF2": [1.8, 1.8, 0.9], "optB88-vdW": [2.1, 2.0, 1.4], "HSE06-D3(BJ)": [2.9, 2.8, 2.4], "spread": [1.1, 1.0, 1.5]}, "other_reactions": [{"equation": "GeH₄ → GeH₃* + H* (one of its paths)", "doubts": ["Some of these results are doubtful; see the notes after them."], "r²SCAN+rVV10": {"reaction_energy_eV": -2.2}, "notes_on_the_results": {"doubts": ["No path was found.", "Its reaction energy is that of a lower form of the product, to which no way was calculated."]}}]}, "Si₂N₂O": {"cell": "1.18 nm², 115 atoms before the gas, 1×1 k-points and 540 eV", "whole_molecule": {"held_by": "no bond or hydrogen bond, going by distances", "shortest_distances_Å": {"its Ge to the face's O": 3.44}, "bader_charge_of_the_bound_molecule_e": 0.02, "binding_energy_eV": {"r²SCAN+rVV10": -0.3, "rev-vdW-DF2": -0.24, "optB88-vdW": -0.34, "HSE06-D3(BJ)": -0.35, "ωB97M-V": -0.33, "spread": "0.11 eV (37%)"}, "vibrations": "calculated", "desorption": {"log10_prefactor_per_second_at_500_C": 13.8, "log10_rate_constant_per_second": {"r²SCAN+rVV10": [12.8, 13.0, 13.1], "rev-vdW-DF2": ["at once", "at once", "at once"], "optB88-vdW": [12.5, 12.7, 12.8], "HSE06-D3(BJ)": [12.4, 12.6, 12.8], "ωB97M-V": [12.6, 12.7, 12.8]}}}, "fastest_reaction_by_r²SCAN+rVV10_at_500_C": {"equation": "O–H* + GeH₄ → O–GeH₃* + H₂", "sort": "exchange of its H with the face's O–H", "lengths_at_its_top_Å": {"O–H, parting": 1.72, "Ge–H, parting": 2.26, "H–H, forming": 0.79, "Ge–O, forming": 3.28}, "barrier_eV": {"r²SCAN+rVV10": 1.65, "rev-vdW-DF2": 1.48, "optB88-vdW": 1.47, "HSE06-D3(BJ)": 1.69, "ωB97M-V": 1.76, "spread": "0.29 eV (18%)"}, "top_eV": {"r²SCAN+rVV10": 1.36, "rev-vdW-DF2": 1.24, "optB88-vdW": 1.14, "HSE06-D3(BJ)": 1.34, "ωB97M-V": 1.43, "spread": "0.29 eV (21%)"}, "reaction_energy_with_the_by_product_in_the_gas_eV": {"r²SCAN+rVV10": -0.15, "rev-vdW-DF2": -0.13, "optB88-vdW": -0.25, "HSE06-D3(BJ)": -0.16, "ωB97M-V": -0.15, "spread": "0.12 eV (80%)"}, "desorption_barrier_of_the_by_product_eV": {"r²SCAN+rVV10": 0.06, "rev-vdW-DF2": 0.07, "optB88-vdW": 0.09, "HSE06-D3(BJ)": 0.08, "ωB97M-V": 0.07, "spread": "0.03 eV"}, "vibrations": "calculated", "log10_prefactor_per_second_at_500_C": 11.1}, "log10_rate_of_the_fastest_reaction_per_site_per_second": {"r²SCAN+rVV10": [-9.0, -7.7, -6.6], "rev-vdW-DF2": [-8.1, -6.9, -5.9], "optB88-vdW": [-7.4, -6.2, -5.3], "HSE06-D3(BJ)": [-8.9, -7.6, -6.5], "ωB97M-V": [-9.5, -8.1, -7.0], "spread": [2.1, 1.9, 1.7]}, "other_reactions": [{"equation": "GeH₄ → GeH₃* + H*, with the H going to the face's N or O, opening one of the face's Si–N bonds", "doubts": ["Some of these results are doubtful; see the notes after them."], "r²SCAN+rVV10": {"top_eV": 1.53, "reaction_energy_eV": -0.15}, "notes_on_the_results": {"doubts": ["At 500 °C its product mostly falls back.", "Its top has no imaginary vibration among the atoms that were moved, so it's very flat, or needs more of the face to move."]}}, {"equation": "N–H* + GeH₄ → N–GeH₃* + H₂", "r²SCAN+rVV10": {"top_eV": 1.56, "reaction_energy_with_the_by_product_in_the_gas_eV": 0.06}}]}}, "comparison": {"about": "These are calculated steps on ideal slabs, and no forecast of whether or where a film grows, even where the methods agree. A rule that we built on such steps called 22 of 50 published cases of selective deposition rightly (44%), where always saying “no selectivity” gets 25. What follows comes from the same states as the rates above. The precursor's uptake is how often an empty site gains it for at least a second. Where the bound molecule stays that long, every collision is assumed to count, less any that a calculated saddle before that state turns back. Otherwise it's the collisions times the chance of its likeliest reaction that leaves its central atom there. It has a range where a product can fall back or carry that atom off, or where the whole molecule, if it ignored its neighbours, would fill most sites but leaves within a second, as the further step that uses that state up takes a second or no time. Where r²SCAN+rVV10 has a by-product leave within that second, its calculated exit is the further step, and gives no range.", "log10_of_the_precursor's_uptake_on_bare Si_over_that_on_Si₂N₂O": {"r²SCAN+rVV10": [11.4, 10.0, 8.6], "rev-vdW-DF2": [10.0, 8.7, 6.9], "optB88-vdW": [9.4, 8.3, 6.8], "HSE06-D3(BJ)": [11.8, 10.4, 8.9], "spread": [2.4, 2.1, 2.1]}, "at_500_C": "By r²SCAN+rVV10, on bare Si the precursor is taken up by reacting (GeH₄ → GeH₃* + H* (one of its paths)), at about 10^2 s⁻¹. On bare Si a reaction whose path wasn't found could be faster. On Si₂N₂O the precursor is taken up by reacting (O–H* + GeH₄ → O–GeH₃* + H₂), at about 10^-8 s⁻¹. Its calculated uptake is at least tenfold faster on bare Si by all 4 methods."}, "run_times": {"about": "Measured hours of all the calculations that this pair draws on, most of which other records share. A card is a GPU.", "programs": ["dft", "dft", "PET-MAD-S 1.6.0", "simple-dftd3 1.7"], "r²SCAN+rVV10": {"core_hours": 89.83}, "rev-vdW-DF2": {"core_hours": 6.39}, "optB88-vdW": {"core_hours": 7.42}, "HSE06-D3(BJ)": {"core_hours": 33.2}, "ωB97M-V": {"core_hours": 37.26, "card_hours": 0.01}, "searches, and other runs": {"core_hours": 105.74, "card_hours": 0.1}}}